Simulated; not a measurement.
{"formula": "CaFeIr", "space_group": "Imma", "property": "plasma frequency and Fermi velocity", "method": {"name": "r²SCAN", "program": "The DFT code and BoltzTraP2 26.3.1", "known_error": "In our tests on 28 metals, its plasma frequencies missed the measured ones by 13% in the median and were mostly too high, most of all in the magnets Fe and FeSn, at 1.7 and 2.6 times the measured."}, "notes": ["BoltzTraP2 interpolated the bands from 746 irreducible k-points. The sums over the Fermi surface are at 300 K, without spin–orbit coupling, averaged over magnetic domains. The plasma frequency is Drude's, unscreened. All electrons are taken to have one mean free path λ, which isn't calculated. Correlations that make electrons heavier are left out.", "These are the figures of the magnetic order that is given, and can change much with that order.", "The remaining notes are on the crystal's structure and ground state.", "r²SCAN puts the magnetic metals Cr, Fe and Co too low in energy beside many of their compounds, so one that has been made can seem unstable, most of all where that element is among its competing phases.", "r²SCAN can give a metal moments that are too large, or that the real one lacks, and can choose the wrong order."], "caution": "The crystal's structure or ground state is in some doubt; see the notes after the results.", "structure": {"cell": {"a": 5.186, "b": 5.569, "c": 7.213}, "sites": [["Ca", "4e", 0, 0.25, 0.629], ["Fe", "4c", 0.25, 0.25, 0.25], ["Ir", "4a", 0, 0, 0]], "relaxed_in": "r²SCAN", "starting_structure": "a calculated one from the Alexandria database"}, "values": {"plasma_frequency_eV": 3.16, "rms_fermi_velocity_1e5_m_per_s": 3.19, "resistivity_times_mean_free_path_1e-16_ohm_m2": 16.9, "lowest_plasma_frequency_eV": 3.06, "highest_plasma_frequency_eV": 3.34, "resistivity_times_mean_free_path_along_best_axis_1e-16_ohm_m2": 15.4, "resistivity_times_mean_free_path_along_worst_axis_1e-16_ohm_m2": 18.0}, "ground_state": {"method": "r²SCAN", "program": "dft", "energy_above_hull_meV_per_atom": 51, "magnetic_order": "antiferromagnetic"}, "notes_on_the_results": {"notes": ["The plasma frequency is 3.34 eV along b, 3.08 along c and 3.06 along a, with a root mean square of 3.16. On their own k-mesh, these sums have 0.65 states per eV and atom at the Fermi level.", "The resistivity times λ is 15.4 × 10⁻¹⁶ Ω m² along b, 17.4 along a and 18.0 along c, with a harmonic mean of 16.9.", "The remaining notes are on the crystal's structure and ground state.", "In its magnetic order, a distortion strains the crystal by up to 0.7%, which is averaged out in the structure that is given."]}, "run_times": {"this_property": ["r²SCAN single point with band energies, 6 runs (12 atoms, 500 k-points, spin-polarised): from 40 s to 2.3 min (both of those: bands at 373 k-points) on 16 vCPUs, summing to 7.6 min.", "BoltzTraP2, band interpolation and Boltzmann transport, 3 runs (12 atoms): from 6 s (16 bands, 104 irreducible k-points) to 12 s (18 bands, 746 irreducible k-points) on 4 vCPUs (AMD EPYC), summing to 27 s.", "Together these used 2.1 vCPU-hours."]}}